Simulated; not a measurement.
{"formula": "Mg14ZnBi", "space_group": "P-6m2", "property": "orbital make-up of the electronic states", "method": {"name": "r²SCAN, with Löwdin's projections of the states", "program": "our DFT code", "known_error": "In our tests on 61 crystals, our DFT code and VASP agreed within 0.05 eV on a centre and 1 point on a share nine times in ten, but another choice of orbitals often changes a share by 10 to 60% of itself, and typically moves a centre by 0.1 eV, or by 0.3 for an early metal's d and 0.7 for a metal's p."}, "notes": ["Our DFT code projects the states on free atoms' orbitals, made orthogonal by Löwdin's method, and our own script averages over energy, so counts and shares are approximate.", "A shell's centre is the mean energy of the middle 80% of its filled states, over all its element's atoms, and its marks are the means around their 10% and 90% points. Its count includes its share of the bonds, so a formally empty shell has one too.", "In our tests against measurement (in arXiv:1505.05245 and arXiv:2007.11150), r²SCAN put the d states of Zn and Cd 1.6 to 3.2 eV too high.", "Energies are from the Fermi level, and states are counted down to −17 eV. A shell may have gaps between its marks, so its centre is a mean and needn't be a level. Weight in a distant band can pull a mark far out, and the centre too.", "Densities of states are of both spins, and are converged to about 5%, except beside narrow peaks and in dips. Those at the Fermi level are averaged over about 0.1 eV, so beside a steep edge they take in its tail.", "These states are calculated without spin–orbit coupling, which would split Bi 6p."], "caution": "Some of these results are doubtful; see the notes after them.", "structure": {"cell": {"a": 6.334, "c": 10.284}, "sites": [["Mg", "2g", 0, 0, 0.2494], ["Mg", "3j", 0.835, 0.165, 0], ["Mg", "3k", 0.8332, 0.1668, 0.5], ["Mg", "6n", 0.5001, 0.4999, 0.2392], ["Zn", "1c", "1/3", "2/3", 0], ["Bi", "1d", "1/3", "2/3", 0.5]], "relaxed_in": "r²SCAN", "starting_structure": "a calculated one from the Materials Project"}, "values": {"filled_shells": {"Zn 3d": {"electrons_per_atom": 10.0, "centre_eV": -7.35, "lower_mark_eV": -7.4, "upper_mark_eV": -7.3}, "Bi 6s": {"electrons_per_atom": 2.0, "centre_eV": -11.52, "lower_mark_eV": -11.8, "upper_mark_eV": -6.5}, "Bi 6p": {"electrons_per_atom": 4.7, "centre_eV": -3.42, "lower_mark_eV": -5.6, "upper_mark_eV": -1.0}}, "states_at_the_fermi_level_per_eV_per_atom": 0.36, "mean_states_per_eV_per_atom_in_ranges_from_the_fermi_level": {"−1.5 to 0 eV": 0.37, "−0.3 to 0 eV": 0.37, "0 to 0.3 eV": 0.34, "0 to 1.5 eV": 0.41}, "shares_at_the_fermi_level_percent": {"Bi 6p": 7, "the rest": 93}, "states_at_the_fermi_level_per_eV_per_atom_of_its_element": {"Zn 3d": 0.005, "Bi 6s": 0.011, "Bi 6p": 0.38}}, "ground_state": {"method": "r²SCAN", "program": "our DFT code", "energy_above_hull_meV_per_atom": 56, "magnetic_order": "none"}, "notes_on_the_results": {"notes": ["Within 1.5 eV of the Fermi level the density of states, per eV and atom and averaged over about 0.1 eV, is highest (0.48) at the upper end of that range. Within 1.5 eV of the Fermi level it is lowest (0.32) at −0.85 eV.", "The rest of the states lies in shells that aren't named, such as most elements' outer s, or in no orbital, as between the atoms. At the Fermi level it is so large that the named shells are a poor description. Most metals' empty p shells aren't projected on, so their neighbours' counts and shares take in part of that weight.", "The remaining notes are on the crystal's structure and ground state.", "Learned potentials relaxed some other structures of this formula and put them higher, and DFT didn't calculate them, so one may still be lower."]}, "run_times": {"this_property": ["Our DFT code, r²SCAN single point with density of states (16 atoms, 196 k-points, 1,008-point k-mesh for the density of states): 60 s on 16 vCPUs (Intel Xeon)."]}}